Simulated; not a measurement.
{"formula": "K2CuP3S9", "space_group": "P2_1/c", "property": "effective masses", "method": {"name": "r²SCAN+rVV10 without spin–orbit coupling or phonons, as the bare bands' conductivity masses, averaged over each edge's carriers at 300 K", "program": "The DFT code and BoltzTraP2 26.3.1", "known_error": "We have no test on bands as narrow as its holes', whose masses depend strongly on the functional, and whose real carriers often hop as small polarons, while in our tests the electrons' masses of 12 semiconductors were 8% off HSE06's."}, "notes": ["A carrier's mass is the harmonic mean over directions.", "The distance to the next band is the least at one k-point, among the states within 0.1 eV of the edge.", "Coordinates of k are in the reciprocal axes of the conventional cell.", "The remaining notes are on the crystal's structure and ground state.", "r²SCAN+rVV10 puts Cu's and Ag's filled d levels too high, so such a compound's gap is typically 0.6 to 1.1 eV too narrow, and can close."], "caution": "Some of these results are doubtful; see the notes after them.", "values": {"electron_mass_mₑ": 1.4, "electron_masses_by_direction_mₑ": {"along b": 0.78, "normal to the ab plane": 1.6, "along a": 4.0}, "electron_density_of_states_mass_mₑ": 2.7, "effective_density_of_conduction_states_at_300_K_per_cm3": 1.1e+20, "conduction_bottom_at": "near k = (0.26, 0, 0.19)", "distance_to_the_next_conduction_band_eV": 0.0, "hole_mass_mₑ": 7.1, "hole_masses_by_direction_mₑ": {"at 2° from the normal to the bc plane": 4.1, "at 2° from c": 9.2, "along b": 14}, "hole_density_of_states_mass_mₑ": 6.5, "effective_density_of_valence_states_at_300_K_per_cm3": 4.2e+20, "valence_top_at": "near k = (0.43, 0, −0.43)", "distance_to_the_next_valence_band_eV": 0.0}, "structure": {"cell": {"a": 6.804, "b": 23.355, "c": 10.649, "beta": 118.96}, "sites": [["K", "4e", -0.0048, 0.0459, 0.2375], ["K", "4e", 0.3064, 0.6946, 0.1284], ["Cu", "4e", 0.2449, 0.607, 0.8121], ["P", "4e", 0.0888, 0.2232, 0.7819], ["P", "4e", 0.2176, 0.0974, 0.6577], ["P", "4e", 0.2448, 0.0999, 0.9938], ["S", "4e", 0.0706, 0.5739, 0.5824], ["S", "4e", 0.0996, 0.57, 0.9486], ["S", "4e", 0.1663, 0.1951, 0.3037], ["S", "4e", 0.2375, 0.7045, 0.8079], ["S", "4e", 0.2412, 0.1884, 0.6641], ["S", "4e", 0.2831, 0.19, 0.9926], ["S", "4e", 0.3938, 0.0666, 0.8723], ["S", "4e", 0.4016, 0.0715, 0.5687], ["S", "4e", 0.4593, 0.0777, 0.193]], "relaxed_in": "r²SCAN+rVV10", "starting_structure": "a calculated one from the Materials Project"}, "ground_state": {"method": "r²SCAN+rVV10", "program": "dft", "energy_above_hull_meV_per_atom": 0, "magnetic_order": "none"}, "notes_on_the_results": {"notes": ["A check of the slopes at some points suggests that the interpolation makes the electrons about 7% too light."]}, "run_times": {"this_property": ["r²SCAN+rVV10 single point with band energies, 7 runs (60 atoms, 10 k-points): from 10 s (bands at 2 k-points) to 7.4 min (bands at 252 k-points) on 16 vCPUs, summing to 29 min.", "BoltzTraP2, band interpolation and Boltzmann transport (60 atoms, 19 bands, 630 irreducible k-points): 9 s on 4 vCPUs (Intel Xeon).", "Together these used 7.6 vCPU-hours."]}}